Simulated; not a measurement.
{"formula": "Sr2Co2O5", "space_group": "Ima2", "property": "a first look at the mean thermal expansion and, from orthorhombic up, each axis's", "method": {"name": "quasi-harmonic phonons in a learned potential, starting from the crystal as relaxed in r²SCAN+U (U = 2.3 eV on Co)", "program": "the learned potential PET-OMat", "settings": {"potential": "PET-OMat"}, "run_in": "PET-OMat", "by_quantity": ["bulk modulus: PET-OMat, Reuss's bound at 300 K, on a structure that the potential relaxed and DFT didn't", "Grüneisen parameter: PET-OMat, quasi-harmonic to first order, on a structure that the potential relaxed and DFT didn't, at 300 K", "heat capacity: PET-OMat, quasi-harmonic to first order, at constant pressure, on a structure that the potential relaxed and DFT didn't, at 300 K", "linear thermal expansion: PET-OMat, quasi-harmonic to first order, on a structure that the potential relaxed and DFT didn't, at 300 K; a mean over directions"], "in_general": "The potential, not DFT, relaxes the crystal, whose phonons are calculated with it pulled and pushed. Grüneisen's relation gives the expansion, at the volume of 0 K. A potential's phonons can change erratically with strain. Which axis expands most is often wrong. The potential gives the forces and stresses. Our own scripts relax the crystal and take its compliance and force constants by finite differences, phonopy interpolates those, and the scripts sum over the modes.", "caveats": ["This first-order formula was chosen here over the full quasi-harmonic one because it matched measured expansions better, and this crystal may have been among those compared."]}, "caution": "Some of these results are doubtful; see the notes after them.", "structure": {"cell": {"a": 16.047, "b": 5.494, "c": 5.382}, "sites": [["Sr", "8c", 0.1094, 0.0097, 0], ["Co", "4a", 0, 0, 0.4982], ["Co", "4b", 0.25, 0.5621, 0.037], ["O", "4b", 0.25, 0.6253, 0.3844], ["O", "8c", 0.0048, 0.7486, 0.2496], ["O", "8c", 0.1439, 0.0343, 0.4886]], "relaxed_in": "r²SCAN+U (U = 2.3 eV on Co)", "starting_structure": "a measured one from the Crystallography Open Database"}, "values": {"mean_linear_thermal_expansion_at_300_K_by_a_learned_potential_in_10⁻⁶/K": 12.5, "mean_linear_thermal_expansion_from_300_to_1000_K_by_a_learned_potential_in_10⁻⁶/K": null, "mean_Grüneisen_parameter_at_300_K_by_a_learned_potential": 1.36, "thermal_pressure_coefficient_at_300_K_by_a_learned_potential_in_MPa/K": 3.54, "Reuss_bulk_modulus_at_300_K_by_a_learned_potential_in_GPa": "91.8 (and 96.8 at 0 K without vibrations)", "heat_capacity_at_constant_pressure_at_300_K_by_a_learned_potential_in_J/(K·mol_of_atoms)": 21.7, "thermal_expansion_along_a_at_300_K_by_a_learned_potential_in_10⁻⁶/K": 28.5, "thermal_expansion_along_b_at_300_K_by_a_learned_potential_in_10⁻⁶/K": -7.7, "thermal_expansion_along_c_at_300_K_by_a_learned_potential_in_10⁻⁶/K": 16.6}, "notes_on_the_results": {"notes": ["Thermal expansion, quasi-harmonic to first order, in the learned potential PET-OMat, which learned PBE. The potential itself relaxed the crystal, to 13.60 Å³ per atom, and every value here is for that structure, which DFT didn't relax. The phonons are on a dense mesh, with the crystal pulled and pushed a little. The axes are those of its cell in Ima2, with a = 16.17, b = 5.58 and c = 5.43 Å. The values along them are very unsure: the length of our pulls alone can part two equivalent directions by 10 × 10⁻⁶/K, as it did when hcp Zr was treated as orthorhombic. It leaves out electrons, spins, defects, melting and other changes of phase, and any anharmonicity beyond the modes' shift with strain. PET-OMat learned the oxides and fluorides of Co with a Hubbard U. PET-OMat takes no spins as input, and learned mostly from parallel ones.", "At 300 K the mean linear coefficient is 12.5 × 10⁻⁶/K: 28.5 along a, −7.7 along b and 16.6 along c. The mean coefficient is 7.2 at 100 K, 11.0 at 200 K, 13.1 at 400 K and 13.5 at 500 K. By 700 K its length along an axis has changed by over 1.7%, beyond which this first-order theory isn't trusted. At face value, and if the crystal stays solid, it gives an average of 13.6 from 300 to 1000 K, which isn't counted as a result. The modes and the stiffness are kept as at 0 K, so a real crystal's coefficient usually rises further when hot.", "At 300 K the coefficient is the mean Grüneisen parameter, 1.36, times the heat capacity, 2.59 J/(K cm³), over three times the bulk modulus, 94.5 GPa by Reuss's bound, all at the volume that zero-point motion gives at 0 K. The first two multiply to the thermal pressure coefficient, by which the pressure rises at fixed volume: 3.54 MPa/K.", "The lowest third of the modes, at 115 cm⁻¹ on average and with 54% of their kinetic energy on Sr, have a Grüneisen parameter of 1.71, and add 5.9 × 10⁻⁶/K to the mean coefficient. For the middle third (238 cm⁻¹, 64% on O) those are 1.21 and 3.9, and for the highest (435 cm⁻¹, 84% on O) 1.09 and 2.7.", "If the cell were held, the thermal pressure would grow by 4.85 along a, 1.89 along b and 4.20 along c, in MPa/K. The compliances that turn that into strain, at the volume of 0 K, are S₁₁ = 10.0, S₂₂ = 9.26, S₃₃ = 7.94, S₁₂ = −4.07, S₁₃ = −2.94 and S₂₃ = −1.30 per TPa.", "Zero-point motion changes the static crystal's volume by +0.69%, and warming to 300 K by a further +0.74%. That takes the bulk modulus from the static crystal's 96.8 GPa to 91.8. The heat capacity at 300 K is 21.4 J/(K·mol of atoms) at constant volume, and 21.7 at constant pressure."], "on_the_method": {"caveats": ["The phonons are on a dense mesh, with the crystal pulled and pushed a little. The axes are those of its cell in Ima2, with a = 16.17, b = 5.58 and c = 5.43 Å. The values along them are very unsure: the length of our pulls alone can part two equivalent directions by 10 × 10⁻⁶/K, as it did when hcp Zr was treated as orthorhombic. It leaves out electrons, spins, defects, melting and other changes of phase, and any anharmonicity beyond the modes' shift with strain."]}}, "run_times": {"this_calculation": ["The learned potential PET-OMat, relaxation (18 atoms): 8 s on 4 vCPUs (Intel Xeon).", "The learned potential PET-OMat, relaxation, and quasi-harmonic phonons in supercells (18-atom unit cell): 2.3 min on 4 vCPUs (Intel Xeon).", "Together these used 9.8 vCPU-minutes."]}}